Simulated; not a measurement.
{"formula": "MgSnO3", "space_group": "R-3", "property": "point defect", "of": {"defect": "interstitial H"}, "method": {"name": "DD-RSH-CAM supercell at one k-point, with the atoms held where r²SCAN left them after a search in PBEsol, and corrected for its size", "program": "VASP 6.6.1, with our DFT code for the band gap and the permittivities, and pydefect 0.10.1 for the correction", "known_error": "Hydrogen's levels were 0.13 eV from measured ones on average in eight semiconductors, though in wide gaps it came out deep where a shallow state is also seen."}, "notes": ["Charges from +1 to −1 were calculated, in a supercell of 80 atoms whose images lie 10.5 Å apart. There, at one mean-value k-point, away from Γ, VASP relaxed ten defect structures with PBEsol, and then, with r²SCAN, the best at each charge that the defect held. A relaxation stops, often at its first step in the second functional, once it is predicted to gain under 4 meV more in the first or 8 meV in the second, and that gain is counted. One that runs out of steps may have up to 50 meV left. The size correction (after Kumagai and Oba) uses a static permittivity of 9.7 to 10.4 by axis.", "VASP then ran DD-RSH-CAM on three of the defect's structures and on the perfect cell, with the atoms held. Those are the states that were stable in r²SCAN or might become so, and the hybrid hasn't tested any other charge. The valence-band top is the perfect cell's highest level, moved by r²SCAN's step from its k-point to the true top, and the gap of 6.0 eV is DD-RSH-CAM's by our DFT code. These values leave out spin–orbit coupling, which hardly changes the ground state's gap. DD-RSH-CAM's share of exact exchange falls from 100% at short range to 28% at long range, which is the inverse of the crystal's electronic permittivity, and is half way between at 0.3 Å.", "Only its likeliest places were calculated, so a lower one may have been missed. Only the nearest neighbours are listed, so longer bonds may be left out.", "In our tests on nine oxides of Zn, Cd or main-group metals, DD-RSH-CAM's gap was always wider than the measured one, by 0.7 eV on average. So this gap may be too wide, and levels may lie nearer one edge or both than is given.", "The remaining notes are on the crystal's structure and ground state.", "The gap in r²SCAN is typically 20 to 30% too narrow, by our tests."], "structure": {"cell": {"a": 5.265, "c": 14.102}, "sites": [["Mg", "6c", 0, 0, 0.1435], ["Sn", "6c", 0, 0, 0.3523], ["O", "18f", 0.0056, 0.3031, 0.2512]], "relaxed_in": "r²SCAN", "starting_structure": "a calculated one from the Materials Project"}, "values": {"host_band_gap_eV": 6.03, "stable_charges": [1, -1], "transition_levels": [{"charges": "+1/-1", "above_valence_band_eV": 5.71, "below_conduction_band_eV": 0.32}]}, "ground_state": {"method": "r²SCAN", "program": "our DFT code", "energy_above_hull_meV_per_atom": 9, "magnetic_order": "none"}, "notes_on_the_results": {"notes": ["As the Fermi level rises through the gap, the defect's charge goes from +1 to −1. (+1/−1) lies 5.71 eV above the valence-band top and 0.32 eV below the conduction-band bottom. It takes more than one electron at once (negative U), and there the charge 0 lies 0.28 eV higher by a hydrogen-like estimate.", "Counting from the valence-band top, the study from r²SCAN's energies, in HSE06's gap of 4.5 eV, has (+1/−1) at 4.38 eV. That puts (+1/−1) 0.13 eV below HSE06's conduction-band bottom.", "At a charge of +1, it has 1 O at 1.01 Å. At a charge of −1, it has 2 Sn at 1.86 Å."]}, "run_times": {"this_property": ["Our DFT code, r²SCAN DFPT permittivity and Born charges with their ground state (10 atoms, 98 k-points, further k-points of its own for the field's response): 9 s on 16 vCPUs (AMD EPYC).", "Our DFT code, RPA@r²SCAN dielectric matrix at one q-point with its ground state (10 atoms, 4 k-points, 1,013 empty bands, 150 eV screening cutoff): 3 s on 16 vCPUs (AMD EPYC).", "Our DFT code, DD-RSH-CAM single point (10 atoms, 4×4×4 k-mesh): 9 s on 16 vCPUs (AMD EPYC).", "Our DFT code, DD-RSH-CAM's screened stand-in single point with band energies (10 atoms, 4×4×4 k-mesh, bands at 2 k-points): 20 s on 16 vCPUs (Intel Xeon).", "Our DFT code, r²SCAN single point (10 atoms, 98 k-points): 7 s on 4 vCPUs (Intel Xeon Platinum 8259CL).", "Our DFT code, HSE06 single point with band energies (10 atoms, 4×4×4 k-mesh, bands at 2 k-points): 11 s on 16 vCPUs (AMD EPYC).", "Our DFT code, r²SCAN single point with band energies (10 atoms, 196 k-points, bands at 4 k-points): 7 s on 4 vCPUs (Intel Xeon Platinum 8488C).", "Our DFT code, r²SCAN DFPT Γ-point phonons, permittivity and Born charges with their ground state (10 atoms, 98 k-points, further k-points of its own for the field's response): 9 s on 16 vCPUs (AMD EPYC).", "pydefect, finite-size charge corrections, 18 runs: 2 to 4 s each on 4 vCPUs (AMD EPYC), summing to 50 s.", "Its runs, timed or not, include those on the perfect crystal, and the semilocal search for the defect's structures."]}}